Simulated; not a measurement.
{"formula": "KNa2ScBr6", "space_group": "R3", "property": "refractive index and optical absorption", "method": {"name": "r²SCAN+rVV10 by independent particles, moved to HSE06's gap, without excitons, local fields, phonons or spin–orbit coupling", "program": "dft", "known_error": "In our tests on 54 crystals with direct gaps over 1.2 eV, it missed the refractive index measured below the gap by 3% on average, while Abbe numbers were about a quarter too high, and absorption near the edge was often only half the measured."}, "notes": ["The onsets rest on HSE06's gap, which is too narrow in such halides, and leave out excitons, which lower a real edge and so take back part of that error. In our tests on five, that gap lay from 1.5 eV under the measured edge of absorption to 0.3 above it.", "The remaining notes are on the crystal's structure and ground state.", "The gap of a halide in r²SCAN+rVV10 is typically 25 to 35% too narrow, by our tests."], "caution": "Some of these results are doubtful; see the notes after them.", "values": {"refractive_index_at_long_wavelengths": 1.75, "electronic_permittivity": 3.06, "refractive_index_at_589_nm": 1.79, "birefringence_at_long_wavelengths": 0.005, "birefringence_at_589_nm": 0.006, "abbe_number": 26, "onset_of_direct_absorption_at_1_per_μm_eV": 4.83, "onset_above_band_gap_eV": 0.0, "onset_of_direct_absorption_at_10_per_μm_eV": 4.85, "direct_absorption_at_589_nm_per_μm": 0, "efficiency_of_an_ideal_solar_cell_0.5_μm_thick_by_direct_absorption_percent": 0.0}, "structure": {"cell": {"a": 7.304, "c": 19.949}, "sites": [["K", "3a", 0, 0, 0], ["Na", "3a", 0, 0, 0.1911], ["Na", "3a", 0, 0, 0.7066], ["Sc", "3a", 0, 0, 0.5154], ["Br", "9b", 0.0327, 0.3583, 0.1087], ["Br", "9b", 0.0657, 0.702, 0.2645]], "relaxed_in": "r²SCAN+rVV10", "starting_structure": "a calculated one from the Alexandria database"}, "ground_state": {"method": "r²SCAN+rVV10", "program": "dft", "energy_above_hull_meV_per_atom": 35, "magnetic_order": "none"}, "notes_on_the_results": {"notes": ["Every transition is moved up by 1.02 eV, which makes the least direct gap 4.83 eV, as in HSE06. That is also its band gap, to within 0.02 eV.", "The transition across r²SCAN+rVV10's least direct gap, at Γ, is weak: its Kane energy 2|p|²/m is 0.49 eV, as a mean over polarisations (0.00 across c and 1.5 along c). The first transition at that point whose mean Kane energy is 1 eV or more lies 1.36 eV higher. But absorption is strong just above that gap, so the transition across the least direct gap doesn't describe the edge.", "Up to 12 eV, the mean ε₂, smoothed by 0.1 eV, has peaks of 3.0 at 5.3 eV, 2.7 at 6.4 eV, 2.7 at 7.8 eV and 3.6 at 10.8 eV.", "Spin–orbit coupling, which is left out, narrows the least direct gap by 0.15 eV, and may move the onsets by as much."]}, "run_times": {"this_property": ["HSE06 single point with band energies (10 atoms, 16 k-points, bands at 4 k-points): 21 s on 16 vCPUs (Intel Xeon).", "r²SCAN+rVV10 single point with independent-particle optics (10 atoms, 4×4×4 k-mesh, 99 bands, k·p interpolation between the k-points): 1.7 min on 4 vCPUs (Intel Xeon).", "r²SCAN+rVV10 single point with independent-particle optics (10 atoms, 4×4×4 k-mesh, 1 k-point for the optics, 32 empty bands): 1.7 min on 4 vCPUs (Intel Xeon).", "Together these used 19 vCPU-minutes."]}}